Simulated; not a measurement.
{"material": "amorphous SiO₂/largely crystalline HfO₂ with an oxide layer of 50% Be and 50% Ra", "family": "dipole layers between amorphous silica and largely crystalline hafnia", "design": {"dopant": "Ra", "codopant": "Be", "share": 50}, "added_cations_1e14_per_cm2": {"Be": 3.63, "Ra": 3.63}, "method": "Learned potentials made this structure. NEP89 quenched the two films, and PET-MAD relaxed them, and then, with every mass set to 25 u, melted the middle of the stack at 5000 K, held it at 3200 K for 4.5 ps, cooled it to 1400 K in 9 ps and then to 100 K, and relaxed it. r²SCAN at 500 eV (PAW, Γ point, dipole correction) then relaxed it for up to 12 steps, towards 0.12 eV/Å. Atoms tagged 0 stayed where the potentials put them, and those tagged 2 moved as one body. The undoped stacks' and crystalline oxides' values were calculated beforehand in the DFT code, with the same PAW files. A threshold shift is the vacuum step of a blank, which is the same stack with a layer of HfO₂, less this stack's.", "check_against_measurements": "This method missed its check: for six elements, differences between mean shifts were 0.32 V off, where 0.25 was allowed and predicting no change gives 0.44. That supports a large change's direction, and not its size. The other quantities are unchecked. No measured shift was compared for Be. No measured shift was compared for Ra.", "limits": "There is no silicon channel, gate metal or fixed charge, and the layer was put at the interface by hand. The potentials have no explicit long-range electrostatics. PET-MAD's energies favour large dipoles more than r²SCAN's do, so it probably exaggerates differences between layers. The slab's free faces can set its gap. The melt's height is fixed by an assumed volume for each oxide, which the added thickness mostly repeats.", "note": "This is one small glass. Its step scatters from glass to glass by 0.6 to 1.2 V, depending on the layer, so only the mean of many is a prediction. A state's shares are as the DFT code divides it among the atoms, and another division would give other shares.", "zero_of_the_shifts": "The blank only adds HfO₂ to HfO₂, which should shift nothing, yet its vacuum step lies 0.26 ± 0.05 V from that of the stack with no layer, for an unknown cause. So the zero of these shifts is unsure by about that much, and those from the blank were mostly more negative than the measured ones.", "threshold_shift_of_all_cells_V": {"mean": -0.628, "standard_error": 0.077, "cells": 128, "mean_from_the_stack_with_no_layer": -0.363}, "r2SCAN": {"vacuum_step_hafnia_less_silica_eV": -4.334, "slab_gap_eV": 1.118, "highest_filled_state_shares": {"O": 0.94, "Si": 0.02, "Hf": 0.0, "Be": 0.03, "Ra": 0.0}, "lowest_empty_state_shares": {"O": 0.4, "Si": 0.0, "Hf": 0.54, "Be": 0.0, "Ra": 0.06}, "threshold_shift_V": 3.058, "largest_force_left_eV_per_angstrom": 0.093, "dopants": {"Be": {"effective_coordination_number": 2.92, "oxygen_bond_angstrom": 1.544, "share_of_its_oxygens_on_Si": 0.67, "share_of_its_oxygens_on_Hf": 0.42}, "Ra": {"effective_coordination_number": 6.4, "oxygen_bond_angstrom": 2.845, "share_of_its_oxygens_on_Si": 0.38, "share_of_its_oxygens_on_Hf": 0.79}}, "Si_O_Si_bridges": 41, "oxygens_on_one_Si": 14, "O_O_bonds": 0}, "structure_from_the_learned_potentials": {"cell_angstrom": [10.5, 10.5, 29.0], "elements": "O O O O O O Si O Si Si Si O O O O O Si Si Si O O O O O O Si Si Si O O O Si O O O O Si O O O O Si O O O O Si Si O O Si Si O O Si O O O O O Si Si Si Si O O O Si O O O Si O O Hf O O Hf Hf Hf O O O Hf O O O O Hf O O O Hf O O Hf O O O O Hf O Hf O O Hf O O O O O O Hf Hf Hf O Hf Hf O O O Hf Hf O Hf O O O Hf O Hf O O O O O O O O Hf Hf O O Hf Be O O Ra O O Ra Be Be Ra O O O Ra O Be", "tags": "0100011001001011101011011001110111101000011011110111000011000001101010102222111211211221221221212221112212222111221111111222111212112121212222111111111111111111", "positions_angstrom": [[2.609, 7.785, 8.313], [6.726, 0.925, 15.778], [5.663, 5.964, 8.53], [4.306, 8.141, 6.365], [8.296, 1.01, 6.201], [7.981, 8.023, 12.236], [5.891, 1.683, 11.664], [8.242, 5.737, 7.525], [5.286, 4.387, 8.464], [1.687, 6.33, 11.115], [10.488, 8.053, 6.479], [6.395, 3.799, 7.454], [4.718, 2.354, 14.751], [2.153, 3.563, 5.745], [4.927, 3.771, 9.912], [1.127, 9.924, 9.401], [5.26, 3.839, 14.296], [8.825, 5.439, 6.038], [1.285, 8.369, 9.059], [3.838, 4.085, 7.802], [2.208, 3.054, 10.046], [10.284, 9.05, 12.661], [0.274, 1.742, 6.035], [10.053, 3.416, 10.278], [6.037, 0.499, 10.579], [6.728, 1.001, 6.532], [0.624, 3.317, 6.279], [4.382, 6.096, 12.559], [6.85, 3.695, 13.982], [9.052, 9.273, 9.98], [6.477, 1.127, 8.16], [5.34, 0.518, 9.102], [6.286, 8.526, 16.633], [5.758, 6.584, 11.93], [4.86, 4.814, 15.546], [6.797, 8.0, 7.549], [0.842, 3.816, 9.469], [1.538, 8.068, 5.961], [9.853, 0.628, 8.229], [2.889, 5.972, 6.29], [6.051, 10.086, 6.108], [1.066, 8.282, 13.068], [10.008, 0.953, 10.959], [4.785, 4.361, 5.385], [4.055, 6.941, 13.937], [4.46, 4.518, 13.076], [3.747, 2.648, 10.173], [10.074, 10.467, 9.711], [9.567, 6.902, 5.741], [1.157, 5.347, 9.986], [7.162, 6.72, 12.742], [7.764, 3.767, 12.539], [9.976, 4.324, 5.709], [4.895, 9.647, 8.429], [7.15, 6.618, 8.342], [6.222, 2.207, 5.548], [3.245, 6.042, 11.44], [1.356, 7.778, 10.558], [7.487, 4.775, 5.276], [0.604, 3.731, 7.833], [3.409, 4.463, 6.268], [5.507, 8.925, 7.111], [6.265, 3.812, 5.834], [5.672, 0.986, 14.551], [4.006, 1.421, 9.155], [0.049, 7.833, 8.131], [4.303, 2.106, 11.645], [2.859, 7.511, 6.729], [9.114, 2.92, 12.751], [9.984, 9.557, 6.13], [7.716, 6.953, 9.794], [9.77, 0.587, 6.622], [8.908, 3.457, 21.71], [1.915, 8.708, 21.717], [7.158, 10.121, 22.196], [3.658, 1.062, 23.724], [0.222, 8.044, 19.65], [2.621, 2.186, 16.906], [5.31, 7.027, 15.714], [5.41, 2.209, 23.298], [3.635, 8.116, 16.191], [1.838, 3.17, 18.713], [3.663, 8.753, 23.675], [0.439, 4.559, 18.18], [8.612, 9.446, 14.613], [1.911, 5.986, 21.908], [7.161, 6.312, 23.72], [8.848, 8.636, 17.675], [7.159, 4.871, 22.194], [1.91, 3.458, 21.713], [8.828, 0.741, 17.471], [5.413, 3.455, 21.711], [3.659, 10.121, 22.199], [7.25, 6.942, 19.388], [8.909, 8.706, 21.714], [7.826, 9.728, 16.293], [0.161, 6.312, 23.722], [5.408, 0.734, 21.91], [7.16, 1.063, 23.72], [6.657, 1.889, 19.34], [7.828, 4.889, 18.301], [3.819, 1.574, 20.206], [8.909, 2.209, 23.295], [3.661, 3.504, 23.669], [2.471, 9.073, 12.826], [1.912, 7.457, 23.3], [1.91, 0.736, 21.909], [0.159, 1.064, 23.722], [3.662, 6.31, 23.72], [3.879, 4.897, 20.076], [7.628, 10.003, 19.921], [1.673, 6.165, 17.971], [0.16, 10.123, 22.198], [3.66, 4.871, 22.194], [8.666, 8.293, 19.589], [9.164, 3.348, 18.724], [5.104, 3.037, 19.646], [1.831, 1.7, 19.949], [9.427, 5.564, 17.321], [5.39, 5.901, 17.653], [6.374, 1.119, 13.11], [5.411, 7.458, 23.296], [1.91, 2.209, 23.298], [0.159, 8.754, 23.673], [5.219, 6.356, 19.595], [3.672, 7.645, 19.555], [6.585, 4.616, 19.933], [8.91, 0.733, 21.907], [1.759, 6.848, 19.841], [5.408, 8.706, 21.711], [3.068, 9.388, 14.682], [4.377, 3.088, 17.637], [5.411, 5.983, 21.905], [1.118, 3.423, 16.359], [7.157, 8.754, 23.67], [2.427, 0.576, 15.651], [7.16, 3.505, 23.672], [2.342, 0.703, 18.251], [0.157, 3.505, 23.669], [0.16, 4.873, 22.195], [8.91, 7.458, 23.299], [8.911, 5.985, 21.908], [0.046, 0.717, 20.004], [8.617, 1.375, 19.308], [5.347, 4.295, 16.977], [1.219, 8.177, 14.764], [6.895, 3.9, 16.979], [1.951, 5.685, 15.078], [6.768, 6.804, 14.337], [6.861, 2.985, 11.447], [9.018, 2.631, 15.438], [9.77, 2.362, 11.308], [8.893, 8.948, 13.156], [4.958, 9.978, 18.425], [1.074, 6.614, 12.662], [0.415, 5.231, 20.085], [4.868, 10.119, 14.541], [0.791, 9.164, 17.209], [8.012, 5.354, 12.428], [8.309, 8.122, 10.527]]}, "structure_after_r2SCAN": {"cell_angstrom": [10.5, 10.5, 29.0], "elements": "O O O O O O Si O Si Si Si O O O O O Si Si Si O O O O O O Si Si Si O O O Si O O O O Si O O O O Si O O O O Si Si O O Si Si O O Si O O O O O Si Si Si Si O O O Si O O O Si O O Hf O O Hf Hf Hf O O O Hf O O O O Hf O O O Hf O O Hf O O O O Hf O Hf O O Hf O O O O O O Hf Hf Hf O Hf Hf O O O Hf Hf O Hf O O O Hf O Hf O O O O O O O O Hf Hf O O Hf Be O O Ra O O Ra Be Be Ra O O O Ra O Be", "tags": "0100011001001011101011011001110111101000011011110111000011000001101010102222111211211221221221212221112212222111221111111222111212112121212222111111111111111111", "positions_angstrom": [[2.609, 7.785, 8.313], [6.582, 0.278, 15.748], [5.663, 5.964, 8.53], [4.306, 8.141, 6.365], [8.296, 1.01, 6.201], [7.887, 7.878, 12.279], [5.98, 1.491, 11.657], [8.242, 5.737, 7.525], [5.286, 4.387, 8.464], [1.661, 6.224, 11.002], [10.488, 8.053, 6.479], [6.395, 3.799, 7.454], [4.73, 1.915, 14.623], [2.153, 3.563, 5.745], [4.969, 3.767, 9.932], [1.104, 9.893, 9.438], [5.218, 3.445, 14.222], [8.825, 5.439, 6.038], [1.285, 8.352, 9.058], [3.838, 4.085, 7.802], [2.27, 3.028, 10.104], [10.252, 8.846, 12.713], [0.274, 1.742, 6.035], [10.166, 3.449, 10.354], [6.074, 0.341, 10.551], [6.728, 1.001, 6.532], [0.624, 3.317, 6.279], [4.32, 5.846, 12.575], [6.823, 3.44, 13.941], [9.021, 9.269, 10.037], [6.477, 1.127, 8.16], [5.362, 0.492, 9.094], [6.276, 7.87, 16.737], [5.654, 6.439, 11.946], [4.782, 4.297, 15.55], [6.797, 8.0, 7.549], [0.912, 3.772, 9.442], [1.538, 8.068, 5.961], [9.853, 0.628, 8.229], [2.889, 5.972, 6.29], [6.051, 10.086, 6.108], [0.987, 7.953, 13.025], [10.015, 0.942, 10.967], [4.785, 4.361, 5.385], [3.954, 6.616, 13.996], [4.423, 4.264, 13.072], [3.819, 2.622, 10.21], [10.053, 10.448, 9.714], [9.567, 6.902, 5.741], [1.255, 5.33, 9.771], [7.068, 6.557, 12.738], [7.774, 3.622, 12.542], [9.976, 4.324, 5.709], [4.895, 9.647, 8.429], [7.15, 6.618, 8.342], [6.222, 2.207, 5.548], [3.156, 5.832, 11.494], [1.387, 7.712, 10.538], [7.487, 4.775, 5.276], [0.604, 3.731, 7.833], [3.409, 4.463, 6.268], [5.507, 8.925, 7.111], [6.265, 3.812, 5.834], [5.649, 0.511, 14.436], [4.047, 1.413, 9.176], [0.049, 7.833, 8.131], [4.416, 2.008, 11.658], [2.859, 7.511, 6.729], [9.19, 2.893, 12.778], [9.984, 9.557, 6.13], [7.709, 6.927, 9.803], [9.77, 0.587, 6.622], [8.956, 2.47, 21.636], [1.963, 7.721, 21.642], [7.206, 9.134, 22.121], [3.706, 0.075, 23.65], [0.253, 7.257, 19.589], [2.615, 1.487, 16.837], [5.24, 6.463, 15.772], [5.458, 1.222, 23.224], [3.67, 7.639, 16.289], [1.764, 2.348, 18.659], [3.712, 7.766, 23.601], [0.399, 3.747, 18.026], [8.632, 9.123, 14.657], [1.959, 4.999, 21.833], [7.209, 5.325, 23.645], [8.861, 7.88, 17.561], [7.208, 3.884, 22.12], [1.959, 2.471, 21.638], [8.839, 0.016, 17.444], [5.461, 2.468, 21.637], [3.708, 9.134, 22.124], [7.316, 6.08, 19.397], [8.958, 7.719, 21.639], [7.768, 9.113, 16.315], [0.21, 5.325, 23.647], [5.457, -0.253, 21.835], [7.208, 0.076, 23.646], [6.675, 1.001, 19.261], [7.784, 4.127, 18.191], [3.858, 0.763, 20.16], [8.957, 1.222, 23.221], [3.71, 2.517, 23.595], [2.414, 8.686, 12.773], [1.96, 6.47, 23.225], [1.959, -0.251, 21.834], [0.208, 0.077, 23.648], [3.71, 5.323, 23.646], [3.952, 3.995, 20.033], [7.665, 9.137, 19.9], [1.621, 5.369, 17.879], [0.208, 9.136, 22.124], [3.709, 3.884, 22.119], [8.704, 7.479, 19.438], [9.135, 2.573, 18.664], [5.15, 2.186, 19.521], [1.861, 0.861, 19.861], [9.373, 4.749, 17.196], [5.474, 5.153, 17.694], [6.487, 0.852, 13.087], [5.459, 6.471, 23.221], [1.958, 1.222, 23.223], [0.208, 7.767, 23.599], [5.264, 5.531, 19.627], [3.675, 6.746, 19.594], [6.64, 3.721, 19.899], [8.958, -0.254, 21.833], [1.729, 5.973, 19.745], [5.457, 7.719, 21.636], [3.159, 8.762, 14.575], [4.354, 2.381, 17.571], [5.459, 4.996, 21.831], [1.117, 2.732, 16.262], [7.206, 7.768, 23.596], [2.502, -0.055, 15.576], [7.208, 2.518, 23.597], [2.388, -0.064, 18.171], [0.205, 2.518, 23.594], [0.208, 3.886, 22.12], [8.959, 6.471, 23.224], [8.959, 4.998, 21.833], [0.072, -0.095, 19.954], [8.654, 0.629, 19.258], [5.31, 3.617, 16.913], [1.22, 7.647, 14.671], [6.822, 3.132, 16.899], [1.68, 5.004, 14.679], [6.666, 6.519, 14.342], [6.97, 2.77, 11.426], [8.877, 1.834, 15.22], [9.824, 2.358, 11.307], [8.859, 8.704, 13.182], [4.847, 9.152, 18.461], [0.885, 6.343, 12.481], [0.433, 4.363, 20.014], [4.851, 9.659, 14.197], [0.845, 8.476, 17.103], [7.923, 5.212, 12.39], [8.275, 8.094, 10.53]]}, "run_times": ["melt and quench of 2 cells with the learned potential PET-MAD, 64 runs (160 atoms): 2,158 to 6,108 s each on 4 vCPUs (AMD EPYC, Intel Xeon).", "r²SCAN relaxation, 128 runs (160 atoms): 242 to 1,417 s each on 16 vCPUs (AMD EPYC, Intel Xeon).", "HSE06 single point, 4 runs (160 atoms): 644 to 973 s each on 16 vCPUs (AMD EPYC, Intel Xeon)."]}